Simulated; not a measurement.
{"material": "anatase TiO₂ with 2 Sc for Ti and 1 W for Ti in 16 formula units, in the lowest arrangement found, stress-free", "wanted": "its permittivity, soft modes and gap, as a capacitor's dielectric", "series": ["anatase TiO₂ with 2 Sc for Ti in 16 formula units, made neutral, in the lowest arrangement found, stress-free: what makes it neutral changes", "anatase TiO₂ with n times 2 Sc for Ti and 1 W for Ti, in the lowest arrangement found, stress-free: the share changes", "anatase TiO₂ with 2 M for Ti and 1 W for Ti in 16 formula units, in the lowest arrangement found, stress-free: M changes", "anatase TiO₂ with 2 Sc for Ti and 1 M for Ti in 16 formula units, in the lowest arrangement found, stress-free: M changes"], "method": "Plane-wave PAW DFT in VASP 6.6.1 (a patched build, r10), at 0 K and without spin, in a neutral periodic cell, Ti₁₃Sc₂WO₃₂. It has a cutoff of 600 eV, mostly the GW potentials, a correction for Pulay stress, and 4 k-points, moved a quarter of a step off Γ. The learned potential PET-MAD relaxed all 23 distinct arrangements of the added and missing atoms. It then searched for distortions from 197 shaken starts, and PBEsol relaxed its lowest 4 minima and went on from the lowest. The arrangements had two searches, of which the second and longer favoured symmetric ones, and replaced the first only if PBEsol put it 3 meV per formula unit lower. As the cell repeats, its added Sc and W atoms form endless sheets of sites under 4 Å apart. Each functional relaxed the atoms and the lattice itself, and went on downhill wherever a vibration at Γ was unstable, alone or with a strain, whose stiffness was taken from the learned potential. So only distortions with this cell's period were tried. Force constants are by central differences: along all 141 directions in PBEsol, and along the soft and polar ones (22 in r²SCAN+rVV10 and 22 in the LDA) in the others, with PBEsol's between the rest. Optical permittivities and Born charges are by perturbation theory, which VASP doesn't have for meta-GGAs. So each permittivity that is labelled r²SCAN+rVV10 has that functional's structure and forces, but PBEsol's optical part and Born charges on that structure. For fields of 1 MV/cm, the atoms are relaxed at fixed strain under the field's forces on their zero-field Born charges, with the symmetry that the field leaves. Gaps are on a finer mesh through Γ. A hybrid's is for the r²SCAN+rVV10 structure, as PBEsol's gap there plus the hybrid's change from it on a coarse mesh. The dielectric-dependent hybrid is PBE0 with its share of exact exchange set to 1 over PBEsol's mean optical permittivity there.", "definitions": "Permittivities are relative and at fixed strain, for one domain with classical ions at 0 K, and have no part from moving walls, hopping defects or carriers. a, b and c are the conventional axes of the ideal anatase structure, as this cell deforms them. Where it shears them, values along a, b and c are along the three perpendicular directions that lie nearest to them. A mean is a third of the trace. A numerical range is for every force constant being 0.1 eV/Å² stiffer or softer, and a permittivity is given as over a value where a direction that carries a dipole is too flat to resolve. The permittivity between two fields is the change in electric displacement over the change in field, each applied to the relaxed cell. An axis's soft mode is the lowest transverse vibration that gives at least a tenth of the ions' permittivity along it, or else the one that gives most. Where several give about a tenth, a slight change in the forces can change which that is. A negative frequency is an imaginary one. A polar distortion is one that allows a polarisation which the ions on their ideal sites wouldn't, and may be only a dopant's off-centring. Shifts are from the nearest ideal sites, less the anions' mean shift. Their polarisation has no part from the electrons, and includes that of the atoms that move around a dopant or vacancy, which isn't ferroelectricity. Space groups hold within 0.012 Å, and coordinations are Hoppe's effective ones. A cell's framework is the bonds of the cations on Ti's sites, up to 1.3 times each one's mean length. The cell counts as its phase while it keeps most of the ideal framework's bonds, gains few others, and keeps roughly its shape, so it may be tilted, distorted, or rebuilt around a dopant.", "known_errors": ["Against measurements, where the first method is judged by marks that were set beforehand. In these checks alone, a cell with any polar distortion counts as having a 1/ε of 0, since none of the measured crystals is ferroelectric.", "1/ε of rutile, anatase, SnO₂ and GeO₂ at room temperature, in r²SCAN+rVV10, PBEsol and the LDA: 7 values are off by a mean 27%, 31% and 21%, or with signs −23%, −31% and −19% (mark 20%). That misses.", "1/ε of rutile, titanates and BaZrO₃ under 50 K, in r²SCAN+rVV10, PBEsol and the LDA: 6 values are off by a mean 32%, 49% and 31%, or with signs −27%, −49% and −2.7% (mark 20%). That misses.", "1/ε between undoped oxides or their axes, in r²SCAN+rVV10, PBEsol and the LDA: 20 changes are off by 23%, 24% and 26% of their mean size (mark 50%); the sign is right in 20, 20 and 20 of 20 (mark 80%). That passes. Scored again afterwards, with each polar cell's own permittivity: 20 changes are off by 24%, 26% and 26% of their mean size; the sign is right in 20, 19 and 20 of 20.", "1/ε with doping or alloying, in rutile, perovskites and MgO, where Al in rutile has only a sign, in r²SCAN+rVV10, PBEsol and the LDA: 7 changes are off by 132%, 122% and 136% of their mean size (mark 50%); the sign is right in 8, 5 and 7 of 10 (mark 80%). That misses. Scored again afterwards, with each polar cell's own permittivity: 7 changes are off by 62%, 72% and 63% of their mean size; the sign is right in 8, 6 and 7 of 10.", "SrTiO₃'s permittivity between ±1 MV/cm at room temperature, from a fit that is probably extrapolated, and which of two directions in rutile a field lowers more, in r²SCAN+rVV10, PBEsol and the LDA: 1 value is off by 39%, 54% and 17%, or with signs 39%, 54% and 17% (mark 30%); the sign is right in 1, 1 and 1 of 1 (mark 100%). That misses.", "Undoped oxides' soft modes at room temperature, in r²SCAN+rVV10, PBEsol and the LDA: 11 values are off by a mean 17%, 27% and 15%, or with signs −14%, −27% and −9% (mark 15%). That misses.", "Undoped oxides' lattice constants at room temperature, in r²SCAN+rVV10, PBEsol and the LDA: 12 values are off by a mean 0.2%, 0.3% and 1.2%, or with signs −0.2%, −0.3% and −1.2% (mark 0.5%). That passes.", "Undoped oxides' optical permittivity, which for the first method is PBEsol's on its structure, in r²SCAN+rVV10, PBEsol and the LDA: 7 values are off by a mean 15%, 16% and 15%, or with signs 15%, 16% and 15% (mark 10%). That misses.", "Undoped oxides' gaps, mostly optical ones, in HSE06, the dielectric-dependent hybrid, r²SCAN+rVV10, PBEsol and the LDA: 18 values are off by a mean 8%, 6%, 29%, 42% and 40%, or with signs −2.6%, 3.0%, −29%, −42% and −40% (mark 10%); 11 changes are off by 38%, 20%, 38%, 48% and 43% of their mean size (mark 50%); the sign is right in 10, 11, 10, 9 and 10 of 11 (mark 80%). That passes.", "A ferroelectric cell's permittivity is that of one frozen domain. So a dopant or strain that makes it more polar can lower it here, and yet raise it at room temperature, by bringing the Curie point nearer. No such permittivity has a check against measurements.", "A finer k-mesh moved a soft mode's force constant by up to 0.1 eV/Å² in rutile, anatase and SrTiO₃, which is about 3% of a permittivity of 100, and 30% of one of 1,000. Equivalent axes can differ by as much. Four cases were repeated whole on finer meshes, which moved their gaps by under 1%.", "In the first 63 repeats in Quantum ESPRESSO, with other potentials, PBEsol's 1/ε differed by a median 3%. Soft crystals differed more: KTaO₃'s permittivity was about 330 here and 2,500 there, and BaO's 109 and 75.", "A doped cell is one arrangement, and not an average over them. So the arrangement, and the cell's shape, can decide the sign of a change, and of a trend with the share.", "The learned potential slightly favours polar forms. Of the first 135 cells that were searched again from another seed, two ended lower, by 1 and 4 meV per formula unit. "], "doubts": ["Some of these results are doubtful; see the notes after them."], "principal_static_permittivities": {"PBEsol": [24.8, 124, 138], "LDA": [23.0, 65.9, 65.9]}, "its_share_of_the_ions'_permittivity": {"PBEsol": [0.28, 0.28, 0.51], "LDA": [0.16, 0.16, 0.54]}, "the_cell's_lowest_and_highest_optical_vibration_per_cm": {"PBEsol": [38, 888]}, "gap_eV": {"PBEsol": 2.15, "LDA": 2.12, "HSE06": 3.68, "dielectric-dependent hybrid": 3.59}, "dielectric-dependent_hybrid's_share_of_exact_exchange": 0.16, "space_group": {"r²SCAN+rVV10": "P-4m2", "PBEsol": "C2, barely polar", "LDA": "P-4m2"}, "a_b_c_A": {"PBEsol": [3.797, 3.797, 9.672], "LDA": [3.769, 3.769, 9.583]}, "angles_deg": {"PBEsol": [90.0, 90.0, 90.0], "LDA": [90.0, 90.0, 90.0]}, "volume_per_formula_unit_A3": {"PBEsol": 34.87, "LDA": 34.02}, "polarisation_of_the_ions'_shifts_by_formal_charges_uC_per_cm2": {"PBEsol": 0.7, "LDA": 0.0}, "changes": {"from": "anatase TiO₂, stress-free", "the gap, in eV": {"PBEsol": 0.01, "LDA": 0.01, "HSE06": -0.01, "dielectric-dependent hybrid": 0.09, "methods_agree_on_the_sign": "too close to tell"}}, "notes_on_the_results": {"doubts": ["In r²SCAN+rVV10 and PBEsol a vibration that carries a dipole is so soft that the static permittivity along b (the most polarisable axis in PBEsol) is uncertain by more than 20%.", "The functionals end in different space groups, which adds to their differences."]}, "run_times": ["a search with the learned potential PET-MAD (48 atoms): 364 s on 16 vCPUs (Intel Xeon).", "a search with the learned potential PET-MAD (48 atoms): 283 s on 32 vCPUs (Intel Xeon).", "PBEsol relaxation in VASP, 5 runs (48 atoms): 288 to 473 s each on 32 vCPUs (AMD EPYC, Intel Xeon).", "PBEsol forces on displaced atoms in VASP, 6 runs (48 atoms): 1,246 to 3,500 s each on 32 vCPUs (AMD EPYC, Intel Xeon).", "r²SCAN+rVV10 relaxation in VASP (48 atoms): 2,318 s on 32 vCPUs (AMD EPYC).", "PBEsol permittivity and Born charges by perturbation theory in VASP, 2 runs (48 atoms): 2,057 to 2,985 s each on 32 vCPUs (AMD EPYC, Intel Xeon).", "r²SCAN+rVV10 forces on displaced atoms in VASP, 2 runs (48 atoms): 1,239 to 1,257 s each on 32 vCPUs (AMD EPYC, Intel Xeon).", "r²SCAN+rVV10 relaxation under constant forces in VASP, 2 runs (48 atoms): 1,552 to 1,876 s each on 32 vCPUs (AMD EPYC, Intel Xeon).", "r²SCAN+rVV10 levels on a fine mesh in VASP (48 atoms): 1,292 s on 32 vCPUs (AMD EPYC).", "PBEsol relaxation under constant forces in VASP, 2 runs (48 atoms): 513 to 595 s each on 32 vCPUs (AMD EPYC).", "PBEsol levels on a fine mesh in VASP, 2 runs (48 atoms): 1,077 to 1,135 s each on 32 vCPUs (AMD EPYC).", "LDA relaxation in VASP (48 atoms): 714 s on 32 vCPUs (AMD EPYC).", "LDA forces on displaced atoms in VASP (48 atoms): 1,076 s on 32 vCPUs (AMD EPYC).", "LDA permittivity and Born charges by perturbation theory in VASP (48 atoms): 1,856 s on 32 vCPUs (Intel Xeon).", "LDA relaxation under constant forces in VASP (48 atoms): 490 s on 32 vCPUs (AMD EPYC).", "LDA levels on a fine mesh in VASP (48 atoms): 1,193 s on 32 vCPUs (AMD EPYC).", "HSE06 single point in VASP (48 atoms): 1,916 s on 32 vCPUs (Intel Xeon).", "dielectric-dependent hybrid single point in VASP (48 atoms): 1,557 s on 32 vCPUs (AMD EPYC)."]}